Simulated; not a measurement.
{"formula": "HfZrSn4", "space_group": "Amm2", "property": "relaxed structure and formation energy", "method": {"name": "r²SCAN", "program": "dft", "known_error": "On alloys and other crystals with few anions or none in our tests, it missed measured formation enthalpies by 0.05 eV per atom and volumes by 1.5% on average. Its competing phases and elements may have used any of our builds. Put on one zero, their energies agreed within 0.13 meV per atom in nine of ten, but about one magnetic run in fifty ended in another state."}, "notes": ["A learned potential took the relaxation's first steps, and DFT finished it. No distortion of lower symmetry was looked for, except any that an order of spins or orbitals brings, so the crystal may be unstable against one.", "The values with spin–orbit coupling rest on a further run, with no atom moved. All the others leave it out.", "The hull is built from a list of measured and predicted phases of these elements, in the same method. Most of those were relaxed by a learned potential and then loosely by DFT, which in a few left the potential's cell as it was.", "In our tests the cohesive energies of 22 transition metals missed by 0.4 eV per atom on average, and a compound carries its elements' errors in proportion.", "The states at the Fermi level are averaged over about 0.1 eV.", "A label such as Sn1 counts that element's sites, in the structure's order.", "The formation energy is relative to hcp Hf, ω-Zr (lower in r²SCAN than its usual form) and grey Sn.", "Our list of phases has no other structure of this formula, so none was compared.", "r²SCAN puts grey tin, the reference for Sn, about 0.1 eV per atom too far below white tin, the metal (against the real difference in Mehl et al., arXiv:2010.07168). So a metal's formation energy can be about 0.1 eV too high for each Sn atom, as our fit to measured intermetallics also finds, with a wide scatter. That changes its energy above the hull only where elemental Sn is a competing phase."], "structure": {"cell": {"a": 4.198, "b": 4.141, "c": 15.818}, "sites": [["Hf", "2a", 0, 0, 0], ["Zr", "2b", 0.5, 0, 0.2077], ["Sn", "2a", 0, 0, 0.3545], ["Sn", "2a", 0, 0, 0.6687], ["Sn", "2b", 0.5, 0, 0.5369], ["Sn", "2b", 0.5, 0, 0.8544]], "relaxed_in": "r²SCAN", "before_relaxation": {"source": "a calculated one from the Open Quantum Materials Database", "space_group": "Amm2", "cell": {"a": 4.215, "b": 4.171, "c": 15.783}, "sites": [["Hf", "2a", 0, 0, 0], ["Zr", "2b", 0.5, 0, 0.2056], ["Sn", "2a", 0, 0, 0.3533], ["Sn", "2a", 0, 0, 0.6688], ["Sn", "2b", 0.5, 0, 0.5349], ["Sn", "2b", 0.5, 0, 0.8532]]}}, "values": {"formation_energy_eV_per_atom": -0.312, "energy_above_hull_meV_per_atom": 37, "cohesive_energy_eV_per_atom": 4.49, "band_gap_eV": 0.0, "states_at_fermi_level_per_eV_per_atom": 0.29, "unenhanced_sommerfeld_coefficient_mJ_per_K2_per_mol_of_atoms": 0.69, "density_g_per_cm3": 8.99, "volume_Å3_per_atom": 22.92, "magnetic_order": "none", "formation_energy_with_spin_orbit_eV_per_atom": -0.313, "band_gap_with_spin_orbit_eV": 0.0, "states_at_fermi_level_with_spin_orbit_per_eV_per_atom": 0.29, "dimensions_of_bonding": 3, "is_polar": true, "nearest_neighbours_Å": {"Sn–Sn": 2.95, "Hf–Sn": 3.01, "Zr–Sn": 3.01}, "neighbours": {"Hf": "10 Sn at 3.01 to 3.38 Å", "Zr": "10 Sn at 3.01 to 3.40 Å", "Sn1": "8 Sn (4 at 2.95, 2 at 3.57 and 2 at 3.60 Å), 2 Hf at 3.10 Å and 2 Zr at 3.13 Å [distorted cuboctahedron]", "Sn2": "6 Sn (2 at 2.96, 2 at 3.60 and 2 at 3.61 Å), 4 Zr at 3.01 Å and 2 Hf at 3.38 Å", "Sn3": "6 Sn (2 at 2.96, 2 at 3.55 and 2 at 3.57 Å), 4 Hf at 3.01 Å and 2 Zr at 3.40 Å [distorted cuboctahedron]", "Sn4": "8 Sn (4 at 2.95, 2 at 3.55 and 2 at 3.61 Å), 2 Zr at 3.11 Å and 2 Hf at 3.12 Å"}, "shortest_distances_of_other_pairs_Å": {"Hf–Zr": 3.9}, "lowest_mixture_of_other_formulas": [{"formula": "HfSn2", "space_group": "P6_222", "share_of_atoms": 0.5, "formation_energy_eV_per_atom": -0.264, "structure_is_from": "the Materials Project"}, {"formula": "ZrSn2", "space_group": "Fddd", "share_of_atoms": 0.5, "formation_energy_eV_per_atom": -0.434, "structure_is_from": "the Materials Project"}], "energy_above_that_mixture_meV_per_atom": 37}, "notes_on_the_results": {"notes": ["No lower state came from starting with parallel or opposed spins.", "Its electrons could fill whole bands, but these overlap the next by at least 0.80 eV."]}, "run_times": {"relaxation_and_ground_state": ["The learned potential PET-MAD, first guess at the structure, which DFT may not use (6 atoms): 10 s on 4 vCPUs (AMD EPYC).", "r²SCAN single point, 9 runs: from 12 s (6 atoms, 280 k-points, light settings) to 47 s (12 atoms, 140 k-points, spin-polarised, light settings) on 4 vCPUs (AMD EPYC), summing to 3.4 min.", "r²SCAN single point, 2 runs (12 atoms, 144 k-points, spin-polarised, light settings): 21 to 22 s each on 16 vCPUs (AMD EPYC).", "r²SCAN relaxation (6 atoms, 270 k-points, 7 steps): 30 s on 4 vCPUs (AMD EPYC).", "r²SCAN single point with band energies (6 atoms, 336 k-points, bands at 302 k-points): 13 s on 16 vCPUs (AMD EPYC).", "r²SCAN single point with density of states (6 atoms, 189 k-points, 1,512-point k-mesh for the density of states): 22 s on 4 vCPUs (AMD EPYC).", "r²SCAN+SOC single point with density of states (6 atoms, 189 k-points, 1,512-point k-mesh for the density of states): 33 s on 16 vCPUs (AMD EPYC).", "Together these used 42 vCPU-minutes."]}}